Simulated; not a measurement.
{"material": "amorphous Nb₀.₈Ti₀.₂O₂.₄ on monolayer WS₂", "family": "amorphous insulators on monolayer channels", "design": {"channel": "WS2", "host": "Nb", "guest": "Ti", "share": 0.2, "nitrogen": 0}, "what": "one periodic stack of amorphous Nb₀.₈Ti₀.₂O₂.₄ and monolayer WS₂, with two interfaces", "formula": "Nb24Ti6W12H8O76S24", "method": "A stack is periodic, with one perfect trigonal prismatic sheet of 12 formula units between the two faces of a film of the insulator. The film was melted and quenched alone by the learned potential PET-MAD, with every mass set to 25 u, and four hydrogens on each face, which extra anions balance (two H₂O in an oxide). Restraints kept it within 21 Å, the anions apart, and each hydrogen on an anion near its face. That potential, with D3's dispersion, laid the sheet on the film and set the stack's height. Then r²SCAN+rVV10 relaxed its atoms for up to about eight steps at Γ, and r²SCAN at one other k-point lined up the sheet and the film's middle by the potentials at their atoms. The insulator's edges are medians over 6 cells of the glass alone, which PET-MAD quenched and r²SCAN relaxed. They are from PBE0 with 1/ε∞ of exact exchange, in one snapshot of PET-MAD's zero-point and 300 K vibrations. The sheet is cut from the 2H crystal, as r²SCAN+rVV10 relaxes that. Its edges are the free sheet's in HSE06, each moved as spin–orbit coupling moves r²SCAN's. The code is our DFT code, but for the crystal, the spin–orbit shifts and the glass's ε∞, which are VASP's.", "check_against_measurements": {"summary": "This method failed its check, against 20 barriers for holes by photoemission on MoS₂ and WS₂ of one or more layers. A change of insulator was 1.31 eV off (root mean square), where 0.5 was allowed and predicting no change gives 1.28. The values were 1.0 eV off, and the worst, one each of TiO₂ and ZnO, 2.5 eV. Three changes of channel on silica were 0.95 eV off, against 0.57. Six conduction edges by internal photoemission were from 0.4 eV too low to 1.4 eV too high. These figures are from before hydrogen was tethered to the anions in the melt. The channel's gap, which the barrier for electrons subtracts, is unchecked, as are the density, the permittivity and the bonds.", "properties": {}}, "caveats": ["The barriers rest on the dipoles of the film's faces, which the potential and the assumed amount of hydrogen set, and the standard errors leave that out. The potential feels no long-range field, and nothing keeps a film unpolarised. So a stack's barriers are for the film's middle, between faces whose own can differ by 2 eV. An insulator that is grown on a sheet may meet it quite differently, and its screening of the sheet's gap isn't included.", "A stack has a gap if r²SCAN gives it over 0.3 eV at its one k-point. The others are averaged in, and the mean is unsound if they are the majority.", "By our own rule, a cell is partly crystallised if its cations' strongest Bragg peak is over half a perfect crystal's. Glassy ones have 0.15 to 0.4 of it, and some lie between.", "The hybrid's gaps of these glasses can miss those of real films by about 2 eV either way. Silica's is 9.9 eV against a measured 8.9 (Afanas'ev and Stesmans, 2000).", "The quick quench leaves defects in some films, such as molecules of water, or silicon with under four anions."], "this_stack": {"electron_barrier_ev": -0.266, "hole_barrier_ev": 3.471, "r2scan_gap_at_one_k_point_ev": 1.328}, "mean_of_all_stacks": {"electron_barrier_ev": -0.095, "hole_barrier_ev": 3.3, "percent_with_a_gap": 100.0}, "partly_crystallised": false, "strongest_bragg_peak_of_the_cations": 0.391, "closest_pair_across_without_hydrogen": {"atoms": "S–O", "angstrom": 2.95}, "hydrogens_on_no_anion": 0, "oxygens_with_two_or_more_hydrogens": 1, "quench_ps": 14.7, "structure_from_learned_potential": {"lattice_angstrom": [[10.97, 0.0, 0.0], [-5.485, 9.5, 0.0], [0.0, 0.0, 23.775]], "sites_fractional": [["W", 0.1516, 0.6667, 0.0585], ["S", 0.8183, 0.3334, 0.9939], ["S", 0.8174, 0.3336, 0.1248], ["W", 0.3181, 0.0001, 0.0581], ["S", 0.9852, 0.6674, 0.9938], ["S", 0.9855, 0.668, 0.1245], ["W", 0.1509, 0.1672, 0.0584], ["S", 0.8179, 0.8329, 0.9924], ["S", 0.8168, 0.8338, 0.1238], ["W", 0.3183, 0.5003, 0.0586], ["S", 0.985, 0.1677, 0.9926], ["S", 0.9843, 0.166, 0.1243], ["W", 0.4848, 0.8329, 0.0577], ["S", 0.1504, 0.499, 0.9935], ["S", 0.1516, 0.5008, 0.1244], ["W", 0.4847, 0.3334, 0.0588], ["S", 0.1508, 0.0001, 0.9926], ["S", 0.1509, 0.0006, 0.1236], ["W", 0.6505, 0.6665, 0.0583], ["S", 0.3184, 0.3338, 0.9931], ["S", 0.3173, 0.3332, 0.1244], ["W", 0.8176, 1.0, 0.0581], ["S", 0.4841, 0.6661, 0.9922], ["S", 0.4846, 0.6677, 0.124], ["W", 0.6507, 0.1664, 0.0588], ["S", 0.3172, 0.8328, 0.9922], ["S", 0.3189, 0.8335, 0.1228], ["W", 0.8176, 0.5002, 0.059], ["S", 0.4849, 0.1672, 0.9927], ["S", 0.4832, 0.1656, 0.1243], ["W", 0.9838, 0.8336, 0.0587], ["S", 0.6515, 0.4998, 0.993], ["S", 0.6512, 0.5009, 0.1245], ["W", 0.9843, 0.3328, 0.0592], ["S", 0.6512, 0.0004, 0.9925], ["S", 0.6504, 0.9991, 0.1238], ["O", 0.9172, 0.7098, 0.3783], ["O", 0.1162, 0.6351, 0.759], ["Nb", 0.3989, 0.4055, 0.5916], ["O", 0.4376, 0.3927, 0.2677], ["Nb", 0.0479, 0.9337, 0.408], ["O", 0.1294, 0.8555, 0.4594], ["O", 0.8625, 0.2234, 0.7497], ["Ti", 0.8488, 0.887, 0.6844], ["Nb", 0.695, 0.2512, 0.4558], ["Nb", 0.6948, 0.616, 0.5561], ["O", 0.7652, 0.4329, 0.7745], ["O", 0.7218, 0.1023, 0.443], ["O", 0.2011, 0.1154, 0.4186], ["O", 0.8839, 0.4382, 0.687], ["O", 0.3708, 0.0997, 0.5015], ["Nb", 0.9958, 0.2311, 0.5999], ["O", 0.0105, 0.1519, 0.8388], ["O", 0.6968, 0.7776, 0.5072], ["O", 0.1907, 0.3585, 0.5778], ["O", 0.8316, 0.562, 0.5917], ["Nb", 0.7791, 0.5474, 0.4174], ["O", 0.5028, 0.0517, 0.6004], ["O", 0.6836, 0.9599, 0.556], ["O", 0.9347, 0.0384, 0.621], ["O", 0.9396, 0.0127, 0.7335], ["O", 0.0702, 0.9984, 0.5416], ["Nb", 0.4394, 0.0123, 0.7783], ["Nb", 0.8195, 0.7404, 0.3068], ["O", 0.815, 0.7942, 0.5975], ["Ti", 0.4377, 0.1258, 0.6565], ["O", 0.4459, 0.6827, 0.7431], ["O", 0.1371, 0.7776, 0.5719], ["O", 0.8383, 0.4091, 0.4162], ["O", 0.1505, 0.4191, 0.7847], ["O", 0.3827, 0.6066, 0.3218], ["Ti", 0.752, 0.5392, 0.8385], ["O", 0.4925, 0.5881, 0.5373], ["O", 0.3157, 0.9449, 0.7061], ["Nb", 0.472, 0.4981, 0.3272], ["O", 0.6915, 0.7078, 0.7242], ["O", 0.9934, 0.762, 0.6858], ["O", 0.5782, 0.064, 0.7009], ["Nb", 0.2004, 0.9479, 0.5301], ["O", 0.3709, 0.8322, 0.8088], ["Nb", 0.5389, 0.5996, 0.7961], ["O", 0.3909, 0.8531, 0.3506], ["O", 0.2589, 0.0091, 0.6165], ["Nb", 0.5353, 0.9593, 0.4036], ["O", 0.6244, 0.1441, 0.8009], ["O", 0.1509, 0.6032, 0.8739], ["O", 0.3379, 0.3253, 0.508], ["Nb", 0.2506, 0.6222, 0.8153], ["O", 0.9572, 0.9319, 0.3369], ["O", 0.911, 0.6808, 0.8002], ["O", 0.2428, 0.9066, 0.2302], ["O", 0.3501, 0.5325, 0.6408], ["Nb", 0.0515, 0.2426, 0.752], ["O", 0.4768, 0.208, 0.7351], ["O", 0.4595, 0.8458, 0.2384], ["O", 0.643, 0.9262, 0.3518], ["O", 0.8394, 0.5038, 0.8944], ["O", 0.2764, 0.268, 0.8601], ["O", 0.5505, 0.424, 0.8331], ["O", 0.2995, 0.6524, 0.5412], ["Nb", 0.5108, 0.769, 0.5345], ["O", 0.5808, 0.5686, 0.6315], ["O", 0.4764, 0.841, 0.4673], ["Nb", 0.8654, 0.95, 0.5376], ["Nb", 0.3822, 0.2519, 0.4509], ["O", 0.0016, 0.4238, 0.59], ["Nb", 0.1739, 0.8214, 0.651], ["O", 0.1999, 0.667, 0.6535], ["O", 0.9433, 0.823, 0.243], ["Nb", 0.3766, 0.267, 0.7905], ["O", 0.6996, 0.6801, 0.8421], ["O", 0.6425, 0.296, 0.6542], ["O", 0.5186, 0.1251, 0.4097], ["O", 0.6596, 0.5739, 0.3651], ["Nb", 0.534, 0.693, 0.6757], ["O", 0.0753, 0.2838, 0.677], ["O", 0.595, 0.3695, 0.4436], ["Ti", 0.6326, 0.0124, 0.6259], ["Nb", 0.1359, 0.9565, 0.2656], ["O", 0.2045, 0.1971, 0.7562], ["Nb", 0.9455, 0.6024, 0.738], ["O", 0.7352, 0.295, 0.5316], ["O", 0.6449, 0.7247, 0.2886], ["O", 0.442, 0.4421, 0.7469], ["O", 0.8064, 0.5689, 0.2783], ["O", 0.3486, 0.0795, 0.822], ["O", 0.9375, 0.1484, 0.5275], ["O", 0.2042, 0.148, 0.2556], ["O", 0.4044, 0.597, 0.8452], ["Nb", 0.7177, 0.2559, 0.7319], ["O", 0.1846, 0.9175, 0.3405], ["Ti", 0.4985, 0.7943, 0.3035], ["O", 0.5715, 0.4178, 0.5568], ["O", 0.9196, 0.9349, 0.4566], ["O", 0.8047, 0.6191, 0.4874], ["Ti", 0.2076, 0.5459, 0.599], ["Nb", 0.8041, 0.3878, 0.6056], ["O", 0.4884, 0.7957, 0.6155], ["O", 0.3872, 0.3726, 0.3873], ["O", 0.6877, 0.9001, 0.675], ["O", 0.8021, 0.189, 0.6256], ["O", 0.3809, 0.2634, 0.6357], ["H", 0.8655, 0.581, 0.2463], ["H", 0.2568, 0.8888, 0.3439], ["H", 0.3858, 0.8706, 0.2319], ["H", 0.2946, 0.2393, 0.2557], ["H", 0.9669, 0.0506, 0.8373], ["H", 0.3242, 0.306, 0.8953], ["H", 0.1084, 0.1899, 0.8548], ["H", 0.9395, 0.5348, 0.8925]]}, "structure_after_r2scan": {"lattice_angstrom": [[10.97, 0.0, 0.0], [-5.485, 9.5, 0.0], [0.0, 0.0, 23.775]], "sites_fractional": [["W", 0.1453, 0.6447, 0.0602], ["S", 0.8119, 0.3122, 0.9947], ["S", 0.8116, 0.3113, 0.1266], ["W", 0.3116, 0.9779, 0.0609], ["S", 0.9784, 0.6456, 0.9953], ["S", 0.9789, 0.6446, 0.1268], ["W", 0.1444, 0.1451, 0.0609], ["S", 0.8113, 0.8105, 0.9944], ["S", 0.8107, 0.8123, 0.1266], ["W", 0.3118, 0.4789, 0.0607], ["S", 0.9792, 0.1457, 0.9942], ["S", 0.9774, 0.1447, 0.1266], ["W", 0.4789, 0.8117, 0.0599], ["S", 0.1454, 0.4781, 0.9942], ["S", 0.1449, 0.4784, 0.1266], ["W", 0.4784, 0.3113, 0.0615], ["S", 0.1445, 0.9781, 0.9951], ["S", 0.1438, 0.9781, 0.1267], ["W", 0.6444, 0.6448, 0.0609], ["S", 0.3124, 0.3118, 0.9955], ["S", 0.3112, 0.3121, 0.1269], ["W", 0.8119, 0.9786, 0.0599], ["S", 0.4786, 0.6444, 0.9943], ["S", 0.4782, 0.6458, 0.1268], ["W", 0.645, 0.145, 0.0603], ["S", 0.3116, 0.8119, 0.994], ["S", 0.3124, 0.8102, 0.1256], ["W", 0.8114, 0.4784, 0.0609], ["S", 0.4777, 0.1451, 0.9948], ["S", 0.4786, 0.144, 0.127], ["W", 0.9775, 0.8112, 0.061], ["S", 0.6437, 0.4777, 0.9955], ["S", 0.6452, 0.4787, 0.1274], ["W", 0.9785, 0.3118, 0.0605], ["S", 0.6454, 0.9791, 0.9938], ["S", 0.6458, 0.9785, 0.1257], ["O", 0.9262, 0.7208, 0.38], ["O", 0.0756, 0.6522, 0.7553], ["Nb", 0.4102, 0.4144, 0.5907], ["O", 0.4464, 0.3969, 0.2698], ["Nb", 0.054, 0.9423, 0.4043], ["O", 0.1286, 0.8593, 0.4563], ["O", 0.8525, 0.2401, 0.7456], ["Ti", 0.8832, 0.9092, 0.6781], ["Nb", 0.7059, 0.2571, 0.4554], ["Nb", 0.7025, 0.6261, 0.5514], ["O", 0.7343, 0.446, 0.7714], ["O", 0.7355, 0.1096, 0.4443], ["O", 0.2116, 0.1208, 0.4142], ["O", 0.8693, 0.4603, 0.6878], ["O", 0.372, 0.1031, 0.4981], ["Nb", 0.0066, 0.2451, 0.5972], ["O", 0.9985, 0.1657, 0.8368], ["O", 0.7022, 0.7889, 0.5021], ["O", 0.2032, 0.3745, 0.5791], ["O", 0.8382, 0.5714, 0.589], ["Nb", 0.7831, 0.551, 0.4139], ["O", 0.5084, 0.0453, 0.5989], ["O", 0.6968, 0.972, 0.5556], ["O", 0.9557, 0.0542, 0.6172], ["O", 0.9483, 0.0341, 0.7313], ["O", 0.0723, 0.9974, 0.5383], ["Nb", 0.4342, 0.0149, 0.7751], ["Nb", 0.8286, 0.7412, 0.306], ["O", 0.8217, 0.8064, 0.5915], ["Ti", 0.443, 0.1269, 0.652], ["O", 0.5013, 0.7093, 0.7479], ["O", 0.1393, 0.7786, 0.5709], ["O", 0.8445, 0.4138, 0.4145], ["O", 0.1279, 0.4324, 0.7808], ["O", 0.3915, 0.6165, 0.3178], ["Ti", 0.7214, 0.5362, 0.8401], ["O", 0.5027, 0.6003, 0.5379], ["O", 0.3192, 0.9577, 0.7024], ["Nb", 0.4774, 0.5065, 0.3271], ["O", 0.7495, 0.7202, 0.7086], ["O", 0.0044, 0.7989, 0.6815], ["O", 0.5805, 0.0688, 0.6998], ["Nb", 0.2038, 0.9486, 0.5268], ["O", 0.3491, 0.8262, 0.8004], ["Nb", 0.49, 0.5868, 0.8097], ["O", 0.4088, 0.8624, 0.3504], ["O", 0.2664, 0.0125, 0.6116], ["Nb", 0.5486, 0.9635, 0.4042], ["O", 0.6155, 0.1514, 0.7992], ["O", 0.1002, 0.6088, 0.87], ["O", 0.3389, 0.3299, 0.5079], ["Nb", 0.201, 0.6248, 0.8124], ["O", 0.9614, 0.9338, 0.3324], ["O", 0.8807, 0.6879, 0.8038], ["O", 0.2746, 0.9223, 0.2329], ["O", 0.3726, 0.5446, 0.6441], ["Nb", 0.0355, 0.2494, 0.7498], ["O", 0.4762, 0.2152, 0.7322], ["O", 0.4978, 0.877, 0.2401], ["O", 0.6594, 0.925, 0.3556], ["O", 0.8092, 0.4929, 0.8924], ["O", 0.2567, 0.2618, 0.8583], ["O", 0.5221, 0.4146, 0.841], ["O", 0.3134, 0.6677, 0.5475], ["Nb", 0.5243, 0.7837, 0.5361], ["O", 0.5966, 0.5683, 0.6297], ["O", 0.4803, 0.8525, 0.4703], ["Nb", 0.873, 0.9634, 0.5323], ["Nb", 0.3883, 0.2624, 0.4499], ["O", 0.0136, 0.4397, 0.5942], ["Nb", 0.1771, 0.8275, 0.6488], ["O", 0.2167, 0.6824, 0.6583], ["O", 0.9556, 0.8004, 0.2443], ["Nb", 0.3657, 0.2655, 0.7899], ["O", 0.6619, 0.6759, 0.8454], ["O", 0.6434, 0.2944, 0.6503], ["O", 0.5342, 0.1297, 0.4086], ["O", 0.6619, 0.5897, 0.3688], ["Nb", 0.5731, 0.7026, 0.6772], ["O", 0.0761, 0.2957, 0.6758], ["O", 0.6001, 0.3711, 0.4412], ["Ti", 0.6447, 0.0196, 0.6296], ["Nb", 0.1485, 0.9527, 0.2623], ["O", 0.2006, 0.2152, 0.7553], ["Nb", 0.9045, 0.6284, 0.7351], ["O", 0.746, 0.3073, 0.5314], ["O", 0.6553, 0.7277, 0.286], ["O", 0.4366, 0.4504, 0.7512], ["O", 0.8019, 0.5525, 0.2932], ["O", 0.3338, 0.0759, 0.8164], ["O", 0.9514, 0.1649, 0.5244], ["O", 0.2066, 0.1433, 0.2563], ["O", 0.3493, 0.5939, 0.8491], ["Nb", 0.7049, 0.2739, 0.7306], ["O", 0.1889, 0.9167, 0.3392], ["Ti", 0.5193, 0.8046, 0.3033], ["O", 0.5777, 0.4269, 0.5514], ["O", 0.9269, 0.9515, 0.4528], ["O", 0.8075, 0.6219, 0.4845], ["Ti", 0.2273, 0.561, 0.6056], ["Nb", 0.8178, 0.4015, 0.6049], ["O", 0.5128, 0.8019, 0.6185], ["O", 0.3926, 0.3846, 0.3888], ["O", 0.7112, 0.9092, 0.6746], ["O", 0.8125, 0.1973, 0.6232], ["O", 0.3869, 0.2671, 0.6323], ["H", 0.8623, 0.5427, 0.2664], ["H", 0.2642, 0.8937, 0.345], ["H", 0.4212, 0.8976, 0.2333], ["H", 0.2976, 0.2321, 0.2539], ["H", 0.9479, 0.0642, 0.839], ["H", 0.3017, 0.2833, 0.8948], ["H", 0.0961, 0.1993, 0.853], ["H", 0.9116, 0.5331, 0.8903]]}, "definitions": "The barrier for holes is the channel's valence edge less the insulator's, and that for electrons is the insulator's conduction edge less the channel's. By our own rule, the glass's valence edge passes over one filled level for every 20 anions, which in oxides usually puts it 0.2 to 0.7 eV under the highest, and with nitrogen can put it further. Its conduction edge passes over up to as many empty levels that are spread over fewer than ten atoms.", "run_times": ["r²SCAN and HSE06 on the channel in our DFT code, 2 runs (3 to 12 atoms): 22 to 28 s each on 16 vCPUs (AMD EPYC, Intel Xeon).", "melt, quench and vibrations of the glass with PET-MAD, 6 runs (102 atoms): 1,759 to 2,333 s each on 4 vCPUs (AMD EPYC).", "r²SCAN relaxation of the glass in our DFT code, 6 runs (102 atoms): 398 to 823 s each on 16 vCPUs (AMD EPYC).", "levels of the glass in our DFT code, once with HSE06 and twice with dielectric-dependent PBE0, 6 runs (102 atoms): 441 to 710 s each on 16 vCPUs (AMD EPYC).", "melt and quench of the film with PET-MAD, 16 runs (114 atoms): 836 to 2,286 s each on 4 vCPUs (AMD EPYC, Intel Xeon).", "relaxation of the sheet on the film with PET-MAD and D3, 16 runs (150 atoms): 235 to 990 s each on 4 vCPUs (AMD EPYC, Intel Xeon).", "r²SCAN+rVV10 relaxation of the stack in our DFT code, 16 runs (150 atoms): 60 to 110 s each on 16 vCPUs (AMD EPYC)."]}